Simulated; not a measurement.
{"formula": "K2Cr2SnS6", "space_group": "C2/m", "property": "orbital make-up of the electronic states", "method": {"name": "r²SCAN, with Löwdin's projections of the states", "program": "our DFT code", "known_error": "In our tests on 61 crystals, our DFT code and VASP agreed within 0.05 eV on a centre and 1 point on a share nine times in ten, but another choice of orbitals often changes a share by 10 to 60% of itself, and typically moves a centre by 0.1 eV, or by 0.3 for an early metal's d and 0.7 for a metal's p."}, "notes": ["Our DFT code projects the states on free atoms' orbitals, made orthogonal by Löwdin's method, and our own script averages over energy, so counts and shares are approximate.", "A shell's centre is the mean energy of the middle 80% of its filled states, over all its element's atoms, and its marks are the means around their 10% and 90% points. Its count includes its share of the bonds, so a formally empty shell has one too.", "Energies are from the valence-band top, and states are counted down to −17 eV. A shell may have gaps between its marks, so its centre is a mean and needn't be a level. Weight in a distant band can pull a mark far out, and the centre too.", "The shares of the highest filled and the lowest empty state are means over any states that are degenerate with them. Those within 0.3 eV can differ, since a flatter band nearby can outweigh that state.", "The rest of the states lies in shells that aren't named, such as most elements' outer s, or in no orbital, as between the atoms. Most metals' empty p shells aren't projected on, so their neighbours' counts and shares take in part of that weight.", "These states are calculated without spin–orbit coupling, which would split Sn 5p.", "The remaining notes are on the crystal's structure and ground state.", "r²SCAN can choose the wrong magnetic order, or give one to a crystal that really has none."], "caution": "The crystal's structure or ground state is in some doubt; see the notes after the results.", "values": {"filled_shells": {"K 3p": {"electrons_per_atom": 6.0, "centre_eV": -13.46, "lower_mark_eV": -13.7, "upper_mark_eV": -13.1}, "Cr 3d": {"electrons_per_atom": 4.6, "centre_eV": -1.57, "lower_mark_eV": -4.5, "upper_mark_eV": -0.3}, "Sn 5s": {"electrons_per_atom": 1.2, "centre_eV": -7.58, "lower_mark_eV": -13.2, "upper_mark_eV": -3.9}, "Sn 5p": {"electrons_per_atom": 2.0, "centre_eV": null, "lower_mark_eV": null, "upper_mark_eV": -1.8}, "S 3p": {"electrons_per_atom": 4.8, "centre_eV": -2.1, "lower_mark_eV": -4.2, "upper_mark_eV": -0.4}}, "shares_within_0.3_eV_of_the_valence_band_top_percent": {"S 3p": 65, "Cr 3d": 31, "Sn 5p": 1, "the rest": 3}, "shares_within_0.3_eV_of_the_conduction_band_bottom_percent": {"S 3p": 35, "Cr 3d": 34, "Sn 5s": 22, "Sn 5p": 1, "the rest": 9}, "shares_of_the_highest_filled_state_percent": {"S 3p": 97, "Sn 5p": 1, "the rest": 2}, "shares_of_the_lowest_empty_state_percent": {"S 3p": 33, "Cr 3d": 32, "Sn 5s": 26, "Sn 5p": 1, "the rest": 9}}, "structure": {"cell": {"a": 6.255, "b": 10.884, "c": 7.7, "beta": 105.17}, "sites": [["K", "4g", 0, 0.1641, 0], ["Cr", "4h", 0, 0.3329, 0.5], ["Sn", "2c", 0, 0, 0.5], ["S", "4i", 0.289, 0, 0.3185], ["S", "8j", 0.2321, 0.1742, 0.6794]], "relaxed_in": "r²SCAN", "starting_structure": "a calculated one from the Alexandria database"}, "ground_state": {"method": "r²SCAN", "program": "our DFT code", "energy_above_hull_meV_per_atom": 0, "magnetic_order": "antiferromagnetic"}, "notes_on_the_results": {"notes": ["Part of Sn 5p lies far down, among the s bands, which pull its lower mark down to −12.4 eV, and can pull its centre too, which comes out at −6.01 eV, so neither is given as a value.", "The highest energy at which K 3p holds most of the states is −13.20 eV, with no empty range between that and the next filled states.", "The remaining notes are on the crystal's structure and ground state.", "Without a U, the gap in r²SCAN of a compound with moments on an open d shell can be several times too narrow."]}, "run_times": {"this_property": ["Our DFT code, r²SCAN single point with density of states (22 atoms, 36 k-points, 441-point k-mesh for the density of states, spin-polarised): 2.0 min on 16 vCPUs (Intel Xeon)."]}}